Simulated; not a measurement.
{"material": "GaN with B on 16.7% of the cation sites, as a (0001) film at -1% biaxial strain", "series": ["GaN with 8 X on cation sites, in a cell of 48 formula units, as a film at -1% strain: the element X changes", "Wurtzites with 8 B on cation sites, in a cell of 48 formula units, as a film at -1% strain: the host changes", "GaN with n B on cation sites, in a cell of 48 formula units, as a film at -1% strain: the number n changes", "GaN with 8 B on cation sites, in a cell of 48 formula units, as a film: the strain changes"], "method": "Plane-wave PAW DFT in our DFT code, with static nuclei, in a neutral periodic cell of 48 formula units, Ga40B8N48. Structures were searched with the learned potential PET-MAD, which also proposed the steps, and relaxed on r²SCAN+rVV10's forces at the k-point (¼, ¼, ¼). Values in r²SCAN, PBEsol and LDA are each relaxed again in that functional, on its own lattice, and HSE06's are single points on the r²SCAN+rVV10 structures. Energies, gaps and charges are taken on four k-points that include Γ, after a search for lower electronic states, which also tries spin in the main method, and in the others if the gap is narrow. A gap is between the last filled and the first empty level there, a defect's included. The smooth cutoff is centred at 570 eV, or 510 eV in HSE06. The film is a bulk cell with no surfaces, whose plane is held at this strain from the same composition's stress-free wurtzite phase (positive is tensile). Its height is free. The cations are in one fixed quasi-random arrangement. Coordinations are Hoppe's effective ones, with their weighted bond lengths. The dopants' and vacancies' sites aren't searched again in the reversed state, so it can differ in energy. Uniform reversal is a climbing elastic band on which the columns of atoms along c are held in step. The atoms are otherwise free. A barrier is its top over the starting state. That top wasn't tested for a second unstable direction, so a lower way may lie beside it. The polarisation is half the charge that a reversal moves along c, by Berry phases. Those phases, and the images' and the reversed state's energies, are at (¼, ¼, ¼). The steepest slope is the field along c at which the band's own path would run downhill throughout. Nothing is relaxed in a field, so it only estimates the intrinsic coercive field. Real films switch by nuclei and moving walls, at lower fields. The free path holds no atoms, and its barrier depends on the cell's size. It was searched with PET-MAD, on which its way between the saddles rests. The other methods have only the saddle that is highest in the main one.", "known_errors": ["The checks against measurements give mean differences, for r²SCAN+rVV10 unless another method is named. Our marks were set beforehand. A value's is in brackets, and changes between compositions or stresses have to be within 50% of their size, with 80% going the right way.", "The polarisation, against the remanent one of AlScN, AlBN, AlYN, AlGdN, GaScN and ZnMgO films: 7% off on 15 values (mark 10%); the changes are 37% off; 6 of 6 go the right way. This met our marks.", "The steepest slope of a uniform reversal's energy against its polarisation, in stress-free cells, against alloy films' coercive fields: 4.0 times as large on 9 values (mark 50%). This missed our marks. In clamped AlScN it's 6 times. Films switch by nuclei and moving walls.", "That slope's relative changes, against those of coercive fields: the changes are 39% off; 12 of 14 go the right way. This met our marks.", "Barriers have no measured values. Other dopants weren't checked, nor the effects of vacancies.", "VASP's r²SCAN+rVV10 differs by 1% on 6 barriers (of 228 meV per formula unit on average).", "In undoped crystals, on 24 barriers (of 409 meV per formula unit on average), the differences from the RPA are 3% for r²SCAN+rVV10, 4% for r²SCAN, 8% for PBEsol, 4% for LDA and 2% for HSE06.", "The free path is searched twice, the second time harder, and the lower sound one is kept. ", "Our DFT code warns that the Berry phases' mesh is coarse, but 2×2×4 k-points changed 7 polarisations by 0.2% at most.", "Another quasi-random arrangement of the dopants changed 12 uniform barriers by 4% on average, and 19 meV per formula unit at most."], "starting_state": {"r²SCAN+rVV10": {"a_A": 3.04, "c_A": 5.065, "c_over_a": 1.666, "mean_u": 0.3764, "least_and_most_buckling_of_a_column_A": [0.28, 0.86], "volume_per_cation_site_A3": 20.26, "by_element": {"Ga": {"coordination": 4.0, "bond_A": 1.924, "bader_charge_e": 1.66}, "B": {"coordination": 3.8, "bond_A": 1.615, "bader_charge_e": 2.23}, "N": {"coordination": 3.3, "bond_A": 1.818, "bader_charge_e": -1.76}}, "mean_stress_in_the_plane_GPa": -5.2}, "gap_eV": {"r²SCAN+rVV10": 2.77, "HSE06": 3.66}}, "uniform_reversal": {"by the layered hexagonal structure": {"motion": "Each buckled layer flattens, and buckles the other way.", "barrier_meV_per_formula_unit": {"r²SCAN+rVV10": 439.2, "r²SCAN": 414.4, "PBEsol": 431.9, "LDA": 462.3, "HSE06": 419.8}, "polarisation_uC_per_cm2": {"r²SCAN+rVV10": 145.7, "r²SCAN": 144.4, "PBEsol": 145.9, "LDA": 148.9}, "steepest_slope_as_a_field_there_and_back_MV_per_cm": {"r²SCAN+rVV10": [40.9, 38.8], "r²SCAN": [40.4, 38.3], "PBEsol": [40.8, 39.3], "LDA": [43.6, 42.3]}, "reversed_state's_energy_meV_per_formula_unit": {"r²SCAN+rVV10": 4.9, "r²SCAN": 5.2, "PBEsol": 4.0, "LDA": 3.3}, "r²SCAN+rVV10": {"anions'_mean_travel_against_the_cations_A": 1.258, "effective_charge_of_an_anion_over_that_travel_e": -2.93, "images": {"charge_switched_uC_per_cm2": [0.0, 3.1, 12.0, 23.8, 37.2, 51.8, 66.5, 81.3, 96.6, 113.0, 129.7, 145.8, 164.7, 181.0, 196.4, 211.0, 225.3, 239.5, 253.8, 267.3, 279.2, 288.3, 291.5], "energy_meV_per_formula_unit": [0.0, 12.4, 55.3, 116.1, 182.1, 247.3, 304.0, 351.9, 390.3, 418.8, 435.2, 440.3, 433.2, 414.3, 384.4, 345.1, 297.0, 241.9, 180.4, 117.1, 58.5, 17.2, 4.9], "largest_force_left_eV_per_A": 0.05}}, "top": {"r²SCAN+rVV10": {"a_A": 3.04, "c_A": 5.463, "c_over_a": 1.797, "mean_u": 0.5004, "least_and_most_buckling_of_a_column_A": [-0.12, 0.01], "volume_per_cation_site_A3": 21.85, "by_element": {"Ga": {"coordination": 3.2, "bond_A": 1.852, "bader_charge_e": 1.68}, "B": {"coordination": 2.9, "bond_A": 1.474, "bader_charge_e": 2.28}, "N": {"coordination": 2.4, "bond_A": 1.7, "bader_charge_e": -1.78}}, "mean_stress_in_the_plane_GPa": -13.2}, "gap_eV": {"r²SCAN+rVV10": 2.48, "HSE06": 3.37}}}}, "lowest_free_path_found": {"search": "PET-MAD relaxed 10 paths, towards 1 reversed state. The one that was kept, by its r²SCAN+rVV10 top, began as the route by the layered hexagonal structure, taken by single columns. It has 22 high summits in PET-MAD, of which r²SCAN+rVV10 refined 1.", "barrier_meV_per_formula_unit": {"r²SCAN+rVV10": 114.7, "r²SCAN": 106.9, "PBEsol": 111.3, "LDA": 120.5, "HSE06": 104.6}, "r²SCAN+rVV10": {"barrier_eV_per_cell": 5.51, "barrier_over_the_lowest_uniform_one": 0.26, "columns_at_the_top": {"under a fifth of the way": 10, "on their way": 2, "over four fifths of the way": 12}}, "top": {"r²SCAN+rVV10": {"a_A": 3.04, "c_A": 5.209, "c_over_a": 1.714, "mean_u": 0.52, "least_and_most_buckling_of_a_column_A": [-0.83, 0.8], "volume_per_cation_site_A3": 20.84, "by_element": {"Ga": {"coordination": 3.9, "bond_A": 1.918, "bader_charge_e": 1.67}, "B": {"coordination": 3.6, "bond_A": 1.588, "bader_charge_e": 2.24}, "N": {"coordination": 3.2, "bond_A": 1.8, "bader_charge_e": -1.76}}, "mean_stress_in_the_plane_GPa": -6.2}, "gap_eV": {"r²SCAN+rVV10": 2.79, "HSE06": 3.7}}}, "changes": {"from": "GaN with B on 16.7% of the cation sites, as a (0001) film at 0% biaxial strain", "the barrier to uniform reversal by the layered hexagonal structure, in meV per formula unit": {"r²SCAN+rVV10": 23.2, "r²SCAN": 17.4, "PBEsol": 21.9, "LDA": 25.3, "HSE06": 17.8, "methods_agree_on_the_sign": "yes"}, "the barrier on the lowest free path found, in meV per formula unit": {"r²SCAN+rVV10": 3.1, "r²SCAN": 2.7, "PBEsol": 3.0, "LDA": 3.3, "HSE06": 2.6, "methods_agree_on_the_sign": "yes"}, "the polarisation that reverses by the layered hexagonal structure, in μC/cm²": {"r²SCAN+rVV10": 3.6, "r²SCAN": 3.1, "PBEsol": 3.7, "LDA": 3.3, "methods_agree_on_the_sign": "yes"}}, "r²SCAN+rVV10_structure_at_the_top_by_the_layered_hexagonal_structure": {"cell_A": [[9.119, 0.0, 0.0], [0.0, 10.529, 0.0], [0.0, 0.0, 10.926]], "fractional_positions": {"Ga": "0.9874 0.9992 0.9947; 0.1617 0.2563 0.9999; 0.9812 0.1809 0.2231; 0.1643 0.4298 0.2139; 0.0138 0.9986 0.4430; 0.1770 0.2453 0.4341; 0.0142 0.1621 0.7140; 0.1892 0.4299 0.7205; 0.9880 0.5007 0.9762; 0.1711 0.7406 0.0117; 0.9801 0.6620 0.2231; 0.1707 0.9105 0.1995; 0.0073 0.4989 0.4576; 0.1832 0.7444 0.4286; 0.0222 0.6723 0.7145; 0.1825 0.9044 0.7410; 0.3447 0.9947 0.9778; 0.5164 0.2430 0.0052; 0.3337 0.1590 0.1913; 0.5063 0.4346 0.2199; 0.4754 0.2507 0.4448; 0.3395 0.1813 0.7583; 0.3448 0.5042 0.9721; 0.5117 0.7567 0.9509; 0.5046 0.8954 0.2269; 0.4790 0.7423 0.4923; 0.4939 0.9149 0.7160; 0.8273 0.2359 0.9342; 0.6686 0.1786 0.2528; 0.6474 0.0006 0.4722; 0.8371 0.2542 0.4951; 0.6452 0.1799 0.6848; 0.8345 0.4178 0.7071; 0.6665 0.4949 0.9417; 0.8308 0.7602 0.9528; 0.8190 0.9077 0.2513; 0.6451 0.4960 0.4941; 0.8326 0.7441 0.4817; 0.6640 0.6632 0.7105; 0.8354 0.9246 0.6832", "B": "0.3283 0.9923 0.4662; 0.4980 0.4295 0.7267; 0.3497 0.6591 0.2150; 0.3296 0.4970 0.4524; 0.3482 0.6613 0.7278; 0.6690 0.9987 0.9667; 0.8232 0.4297 0.2221; 0.6624 0.6548 0.2229", "N": "0.9934 0.9945 0.2249; 0.1687 0.2524 0.2235; 0.9938 0.1721 0.4299; 0.1922 0.4228 0.4452; 0.0146 0.9921 0.7122; 0.1733 0.2597 0.7099; 0.9909 0.1708 0.0068; 0.1665 0.4270 0.9899; 0.9697 0.4859 0.2231; 0.1997 0.7331 0.2207; 0.9988 0.6709 0.4212; 0.1926 0.9193 0.4580; 0.0111 0.5037 0.7103; 0.2088 0.7313 0.7186; 0.9867 0.6706 0.0161; 0.1602 0.9122 0.9820; 0.3460 0.9878 0.1743; 0.4940 0.2571 0.2233; 0.3287 0.1315 0.4667; 0.4689 0.4270 0.4366; 0.3401 0.0079 0.7690; 0.4927 0.2903 0.7255; 0.3340 0.1720 0.9824; 0.5116 0.4154 0.0076; 0.3335 0.5261 0.2049; 0.5052 0.7151 0.2258; 0.3270 0.6313 0.4722; 0.4637 0.9174 0.4685; 0.3654 0.5163 0.7424; 0.4784 0.7404 0.7165; 0.3431 0.6748 0.9700; 0.5344 0.9266 0.9736; 0.6560 0.0055 0.2673; 0.8174 0.2906 0.2224; 0.6555 0.1801 0.4779; 0.8330 0.4273 0.5108; 0.6558 0.0033 0.6710; 0.8353 0.2392 0.7064; 0.6651 0.1367 0.9595; 0.8353 0.4084 0.9178; 0.6892 0.5152 0.2262; 0.7896 0.7380 0.2229; 0.6588 0.6695 0.5168; 0.8345 0.9187 0.4706; 0.6407 0.4859 0.7084; 0.8451 0.7517 0.7113; 0.6731 0.6635 0.9163; 0.8078 0.9315 0.9634"}}, "run_times": ["one route's r²SCAN+rVV10 relaxations and elastic bands in our DFT code, with starts and steps from PET-MAD (96 atoms): 3,032 s on 8 vCPUs (Intel Xeon).", "a search for paths with PET-MAD, and its r²SCAN+rVV10 saddles in our DFT code, 2 runs (96 atoms): 2,234 to 4,289 s each on 16 vCPUs (AMD EPYC, Intel Xeon 6975P-C).", "r²SCAN+rVV10 single points in our DFT code, with a search for lower electronic states and Bader charges (96 atoms): 307 s on 16 vCPUs (Intel Xeon).", "the phases, bands and saddle relaxed again in r²SCAN, in our DFT code, with steps from PET-MAD (96 atoms): 1,526 s on 8 vCPUs (Intel Xeon).", "r²SCAN single points in our DFT code, with a search for lower electronic states (96 atoms): 33 s on 16 vCPUs (AMD EPYC).", "the phases, bands and saddle relaxed again in PBEsol, in our DFT code, with steps from PET-MAD (96 atoms): 779 s on 8 vCPUs (Intel Xeon).", "PBEsol single points in our DFT code, with a search for lower electronic states (96 atoms): 59 s on 16 vCPUs (AMD EPYC).", "the phases, bands and saddle relaxed again in LDA, in our DFT code, with steps from PET-MAD (96 atoms): 1,516 s on 8 vCPUs (AMD EPYC).", "LDA single points in our DFT code, with a search for lower electronic states (96 atoms): 59 s on 16 vCPUs (AMD EPYC).", "HSE06 single points in our DFT code, with a search for lower electronic states (96 atoms): 1,311 s on 16 vCPUs (Intel Xeon).", "r²SCAN+rVV10 single points in our DFT code, with a search for lower electronic states and Berry phases (96 atoms): 220 s on 16 vCPUs (Intel Xeon).", "r²SCAN single points in our DFT code, with a search for lower electronic states and Berry phases (96 atoms): 166 s on 16 vCPUs (AMD EPYC).", "PBEsol single points in our DFT code, with a search for lower electronic states and Berry phases (96 atoms): 179 s on 16 vCPUs (AMD EPYC 9755).", "LDA single points in our DFT code, with a search for lower electronic states and Berry phases (96 atoms): 202 s on 16 vCPUs (AMD EPYC 9755)."]}